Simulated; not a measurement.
{"formula": "HfZr3O8", "space_group": "P1", "property": "point defect", "of": {"defect": "F on O's site", "site": ["O", "1a", 0.3392, 0.361, 0.4006]}, "method": {"name": "r²SCAN supercell at one k-point, searched from several starting structures in PBEsol, relaxed in VASP, given its energies by single points in our DFT code, corrected for its size, and set against HSE06's band edges, with VASP's changes of energy in a larger supercell of 192 atoms", "program": "VASP 6.6.1 for the supercells' structures, with our DFT code for their energies, our DFT code for the band edges and the permittivity, and pydefect 0.10.1 for the correction", "known_error": "Twenty donors' levels were 0.15 eV from measured ones on average, but the seven deeper than 0.1 eV were 0.4 off and the worst 1.4; formation energies were 0.5 eV off for Schottky and Frenkel pairs, nearly all in halides, and a like calculation of neutral oxygen vacancies was 0.8 eV off; those tests had no larger supercell. All those tests but the oxygen vacancies' had VASP's energies for the supercells, and not our DFT code's. The cells weren't relaxed again in our DFT code, which would usually change the energies only slightly. A capture's relaxation and emission peak are more sensitive to that."}, "notes": ["The remaining notes are on the crystal's structure and ground state.", "The gap in r²SCAN is typically 20 to 30% too narrow, by our tests."], "caution": "Some of these results are doubtful; see the notes after them.", "structure": {"cell": {"a": 5.062, "b": 5.088, "c": 5.276, "alpha": 89.92, "beta": 89.98, "gamma": 89.85}, "sites": [["Hf", "1a", 0, 0, 0], ["Zr", "1a", 0.0015, 0.4996, 0.5627], ["Zr", "1a", 0.534, 0.9992, 0.501], ["Zr", "1a", 0.5339, 0.4999, 0.0624], ["O", "1a", 0.1996, 0.8585, 0.6688], ["O", "1a", 0.2, 0.3551, 0.8999], ["O", "1a", 0.3337, 0.8597, 0.1672], ["O", "1a", 0.3392, 0.361, 0.4006], ["O", "1a", 0.732, 0.7508, 0.8025], ["O", "1a", 0.7329, 0.2495, 0.7626], ["O", "1a", 0.8059, 0.7519, 0.3005], ["O", "1a", 0.807, 0.2502, 0.261]], "relaxed_in": "r²SCAN", "starting_structure": "an ordered model of a disordered alloy, made by putting other elements into a structure from the Materials Project or the Crystallography Open Database and relaxing it with the learned potential PET-OMat"}, "values": {"host_band_gap_eV": 5.54, "stable_charges": [1, 0, -1], "transition_levels": [{"charges": "+1/0", "above_valence_band_eV": 4.95, "below_conduction_band_eV": 0.59, "kind": "electron localised at the defect"}, {"charges": "0/-1", "above_valence_band_eV": null, "below_conduction_band_eV": null}], "formation_energy_with_fermi_level_at_valence_band_top_eV": {"+1": -4.24, "0": 0.71, "-1": 5.97}, "formation_energy_with_fermi_level_in_mid_gap_eV": -1.47, "growth_for_these_energies": {"favours_the_defect": "most", "chemical_potentials_from_elements_at_0_K_eV": {"F": -4.96, "O": -5.42}, "in_equilibrium_with": ["the phases into which the crystal would decompose, in its place", "solid HfO₂ from the Materials Project", "solid ZrF₄ from the Materials Project", "solid ZrO (structure by analogy)"]}, "unpaired_electrons": {"+1": 0, "0": 1, "-1": 0}, "capture_of_a_carrier": {"charge_before": 0, "captures": "hole", "zero_phonon_line_eV": 4.95, "relaxation_energy_eV": 0.78, "mean_phonon_energy_meV": 70, "huang_rhys_factor": 11.2, "classical_barrier_to_nonradiative_capture_eV": 5.53, "emission_peak_if_radiative_eV": 4.16, "emission_width_at_300_K_eV": 0.59}}, "ground_state": {"method": "r²SCAN", "program": "our DFT code", "energy_above_hull_meV_per_atom": 18, "magnetic_order": "none"}, "notes_on_the_results": {"notes": ["Charges from +1 to −1 were calculated, in a supercell of 96 atoms whose images lie 10.6 Å apart. There, at one mean-value k-point, away from Γ, VASP relaxed 43 defect structures with PBEsol, and then, with r²SCAN, the best at each charge that the defect held. A relaxation stops, often at its first step in the second functional, once it is predicted to gain under 4 meV more in the first or 8 meV in the second, and that gain is counted. One that runs out of steps may have up to 50 meV left. The size correction (after Kumagai and Oba) uses a static permittivity of 21 to 27 by axis. Each of three sites of O had its own search through the charges. The numbers here are for the site O4, on which the defect costs least in r²SCAN, to within 0.05 eV, at a charge of 0. Of the eight sites that O has, only three were calculated.", "Aligned by the mean electrostatic potential, HSE06's valence-band top lies 0.73 eV below r²SCAN's, and its conduction-band bottom 0.39 eV above r²SCAN's, whose gap is 4.42 eV with the supercell's settings. These values leave out spin–orbit coupling, which hardly changes the ground state's gap. Unless it is said below, a deep level stays put while those edges move, so its depth changes by that edge's shift.", "The formation energies and levels are from single points in our DFT code with r²SCAN, at the same k-point, on the structures that VASP relaxed: the perfect cell's and the defect's at charges of +1 and −1, and also as the trapped electron distorts it. The elements' energies are our DFT code's too, as the chemical potentials are. The structures, the spins, the orbitals that decide which states count, the changes in the larger supercell and the relaxation that follows a capture are VASP's. So are r²SCAN's own gap and band edges above, and the energy by which the perfect crystal traps a carrier, which therefore compares only roughly with the energies here. Any other structure's energy is VASP's, plus the two codes' difference at the nearest of those charges.", "With r²SCAN, VASP also relaxed the states that are stable or nearly so in a larger supercell, of 192 atoms whose images lie 14.3 Å apart, and corrected them likewise. That changed their energies by +0.01 eV at +1, 0.00 eV at 0 with the electron trapped and +0.01 eV at −1. The results include those changes, while the structures, the relaxation that follows a capture and any other state's energy are the first cell's. Counting from the valence-band top, the first cell alone gave (+1/0) at 4.96 eV; (0/−1) unsettled at 5.25 eV.", "At the level (+1/0) the electron is localised on a single Zr (one with 1 F and 6 O neighbours). Its energy is taken from the orbital that it fills, in the distorted cell with that orbital empty, since r²SCAN would spread it out, and moves with the conduction-band bottom from r²SCAN to HSE06. The level (0/−1) isn't settled, since if the localised electron comes out too deep, it comes out too near the conduction band. The crossing (+1/−1) doesn't depend on that, and lies 5.11 eV above the valence-band top.", "At a charge of +1, it has 3 Zr at 2.16 to 2.30 Å and 1 O at 2.50 Å, where O had 3 Zr at 2.04 to 2.16 Å and 1 O at 2.54 Å. At a charge of −1, it has 3 Zr at 2.16 to 2.37 Å and 4 O at 2.51 to 2.63 Å, where O had 3 Zr at 2.04 to 2.16 Å and 2 O at 2.54 to 2.73 Å, and lies 0.5 Å off the site. At a charge of 0 the defect has the localised electron. 66% of its orbital is on one Zr. The Zr's 6 bonds to O, of 2.10 to 2.24 Å, change by between −0.02 and +0.11 Å, and its bond to F, of 2.16 Å, lengthens by 0.03 Å.", "These energies put the crystal 18 meV per atom above its competing phases of other formulas, which is within the functional's error, so it is taken as level with them, which narrows the chemical potentials' range or fixes them.", "At a charge of 0 the defect can capture a hole from the valence-band top, which frees 4.95 eV. The atoms then move, by 1.5 amu^½ Å in mass-weighted distance, and give 0.78 eV to phonons, so the emission peaks at 4.16 eV. Of that relaxation, 0.27 eV is the correction for the cell's size, mostly for the ions' polarisation beyond it. The motion and its forces are only those within the cell. By the forces that set off that motion, the phonons' mean energy is 70 meV, and so the Huang–Rhys factor is 11. That makes the band 0.55 eV wide at half its height in the cold, and 0.59 eV at 300 K. The two states' parabolas cross 5.5 eV up, which is the classical barrier to capture without light. Any error in HSE06's gap passes into these energies. Stiff modes rule the phonons' mean energy, so the Huang–Rhys factor is a lower bound. The hole is taken from its band's edge, though by this method it first traps itself in this crystal, by 0.47 eV, which would lower the zero-phonon line by as much. In our tests in GaN, this method's emission peaks were 0.15 to 0.9 eV too low.", "The levels on the other sites are only for information, and are from r²SCAN's energies in the first supercell, counted from HSE06's valence-band top. On O7 it costs 0.37 eV more in mid-gap, and has (+1/0) at 4.99 eV; (0/−1) unsettled at 5.05 eV. On O6 it costs 0.39 eV more in mid-gap, and has (+1/−1) at 4.98 eV.", "By this method an electron also traps itself in the perfect crystal, by 0.32 eV, so no more than the rest of its depth binds it to the defect.", "These numbers aren't settled, and are only for information. Counted from the valence-band top, the runs put the level (0/−1) at 5.27 eV.", "F₂ and O₂ are taken as no richer than at 1000 K and 1 bar, and all else is at 0 K. With the Fermi level less than 4.24 eV above the valence-band top its energy is below zero, so it would form until it had pushed the Fermi level back.", "The charge 0 is stable by only 0.16 eV, which is within this method's error, so it may not be stable at all. Only the nearest neighbours are listed, so longer bonds may be left out. An element's sites are numbered in the order in which the structure lists them. HSE06 often makes so wide a gap too narrow, by a few tenths of an eV or, in the widest, by over 2 eV, so levels may lie further from one edge or both than is given, and one just inside the true gap may be missed. The edges' error also passes into the formation energies of charged states, and of those with a shallow or localised carrier."]}, "run_times": {"this_property": ["Our DFT code, r²SCAN single point, 5 runs: from 7 s (12 atoms, 72 k-points) to 43 s (96 atoms, 1 k-point, charged cell) on 4 vCPUs, summing to 2.2 min.", "Our DFT code, HSE06 single point with band energies (12 atoms, 36 k-points, bands at 8 k-points): 76 s on 16 vCPUs (AMD EPYC).", "Our DFT code, r²SCAN single point with band energies, 2 runs (12 atoms, 128 k-points): 14 s (bands at 4 k-points) and 37 s (bands at 18 k-points) on 4 vCPUs (Intel Xeon).", "Our DFT code, r²SCAN DFPT Γ-point phonons, permittivity and Born charges with their ground state (12 atoms, 72 k-points, further k-points of its own for the field's response): 3.4 min on 4 vCPUs (Intel Xeon Platinum 8259CL).", "pydefect, finite-size charge corrections, 60 runs: 1 to 6 s each on 4 vCPUs, summing to 2.4 min.", "Its runs, timed or not, include those on the perfect crystal, and any on an element, but not those behind its hull of competing phases."]}}